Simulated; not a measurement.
{"formula": "Sr(PF6)F", "space_group": "P-1", "property": "band gap under pressure", "method": {"name": "r²SCAN, from cells of slightly less and more volume with the shape and atoms relaxed, at 0 K", "program": "dft", "known_error": "In our tests of r²SCAN on nine mostly stiff crystals without moments, the gap's dE/d ln V was on average 1.0 eV from the measured one and its dE/dP 7 meV per GPa, though a soft crystal's error per GPa can be many times that."}, "notes": ["The remaining notes are on the crystal's structure and ground state.", "The gap of a halide in r²SCAN is typically 25 to 35% too narrow, by our tests."], "caution": "The crystal's structure or ground state is in some doubt; see the notes after the results.", "values": {"gap_slope_with_pressure_meV_per_GPa": 62.1, "gap_slope_with_log_volume_eV": -1.93, "least_direct_gap_slope_with_log_volume_eV": -1.96, "hydrostatic_bulk_modulus_GPa": 31.1}, "structure": {"cell": {"a": 4.607, "b": 7.026, "c": 7.57, "alpha": 104.43, "beta": 85.76, "gamma": 98.12}, "sites": [["Sr", "2i", 0.2377, 0.3163, 0.3312], ["P", "2i", 0.3371, 0.1857, 0.8135], ["F", "2i", 0.1187, -0.0138, 0.8257], ["F", "2i", 0.2, 0.1795, 0.6202], ["F", "2i", 0.0979, 0.319, 0.9214], ["F", "2i", 0.2556, 0.6031, 0.5882], ["F", "2i", 0.441, 0.619, 0.2031], ["F", "2i", 0.5268, 0.8084, 0.9934], ["F", "2i", 0.4216, -0.0483, 0.2928]], "relaxed_in": "r²SCAN", "starting_structure": "a guess, made by putting other elements into another crystal's structure, and relaxing or resizing it with learned potentials"}, "ground_state": {"method": "r²SCAN", "program": "dft", "energy_above_hull_meV_per_atom": 0, "band_gap_eV": 7.8, "magnetic_order": "none"}, "notes_on_the_results": {"notes": ["With 2% less and more volume (steps of 0.02 in ln V), and the shape and atoms relaxed, the pressure changes by +0.66 and −0.58 GPa, which is a bulk modulus of 31.1 GPa. Each 1% of volume changes a by 0.30%, b by 0.02% and c by 0.74%, and the angles too.", "The r²SCAN gap changes by +39 meV when squeezed and by −39 meV when stretched, so dE/d ln V is −1.93 eV and dE/dP is 62.1 meV per GPa.", "The least direct gap changes by +39 meV when squeezed and by −39 meV when stretched, so its dE/d ln V is −1.96 eV and its dE/dP is 62.9 meV per GPa.", "The remaining notes are on the crystal's structure and ground state.", "The crystal's relaxation moved far from the starting structure."]}, "run_times": {"this_property": ["r²SCAN relaxation in a fixed cell, 11 runs (18 atoms, 180 k-points): from 21 s (3 steps) to 39 s (5 steps) on 16 vCPUs (AMD EPYC), summing to 5.2 min.", "r²SCAN single point with band energies, 3 runs (18 atoms, 45 k-points, bands at 61 k-points): 5 to 9 s each on 16 vCPUs (AMD EPYC), summing to 22 s.", "Together these used 90 vCPU-minutes."]}}